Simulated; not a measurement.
{"formula": "Zr2AuO", "space_group": "Cmcm", "property": "Bader charges", "method": {"name": "r²SCAN, with Bader's analysis of the density", "program": "our DFT code", "known_error": "In our tests on over 100 crystals, our DFT code's and VASP's mean charges of an element differed by 0.01 e in the median, and by about 0.3 e at most, in perchlorates, where our DFT code's match a calculation with all the electrons."}, "notes": ["Sites are numbered by element in the order of the structure's list, and are given only where an element's atoms differ by 0.05 e or more.", "A Bader charge is not an oxidation state: in a salt it's usually smaller, and in an alloy it also counts how the atoms share the space.", "Our own script averages the atoms' charges, and gives any maximum of the density on a bond between two like atoms of a non-metal or metalloid to those atoms.", "Electrons between the atoms, as in an electride, count as an atom's unless the density has a maximum there.", "The values leave out spin–orbit coupling."], "values": {"mean_charges_e": {"Zr": 1.46, "Au": -1.39, "O": -1.53}, "charges_of_unlike_sites_e": {"Zr1": 1.68, "Zr2": 1.24}, "mean_basin_volumes_Å3": {"Zr": 14.9, "Au": 23.6, "O": 10.6}}, "structure": {"cell": {"a": 3.3, "b": 17.307, "c": 4.477}, "sites": [["Zr", "4c", 0, 0.1023, 0.25], ["Zr", "4c", 0, 0.2907, 0.25], ["Au", "4c", 0, 0.4533, 0.25], ["O", "4c", 0, 0.6964, 0.25]], "relaxed_in": "r²SCAN", "starting_structure": "a calculated one from the Open Quantum Materials Database"}, "ground_state": {"method": "r²SCAN", "program": "our DFT code", "energy_above_hull_meV_per_atom": 115, "magnetic_order": "none"}, "run_times": {"this_property": ["Our DFT code, r²SCAN single point with Bader charges (8 atoms, 825 k-points): 45 s on 4 vCPUs (Intel Xeon)."]}}